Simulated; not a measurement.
{"fragment": "CO", "formula": "CO", "covered_by": "Si*, 24 in the cell, or 15.3 a nm²", "face": "IrSi(011)", "about": "Part of a network of reactions for the thermal atomic layer deposition of IrSi on itself. The slab was cut from the crystal at rev-vdW-DF2's lattice (a = 5.556, b = 3.295, c = 6.265 Å), and is 7.4 Å thick, with its lowest 50% of atoms held and Si outermost. In rev-vdW-DF2 it had the lowest surface energy, by only 1 to 3%, of 38 endings of 9 low-index faces that aren't polar, each in its smallest cell, at chemical potentials midway between those of the film's equilibria with its two neighbouring solids. In rev-vdW-DF2's tests of this slab with Cl, CO and an adatom, a finer k-mesh than the energies' moved an energy of adsorption by up to 0.03 eV (1.6%), and more held layers by 0.07 eV (4.1%), where the percentages are of those energies' mean size.", "method": "Plane-wave PAW DFT in our DFT code. rev-vdW-DF2 made the structures and vibrations, from starts that learned potentials proposed, and r²SCAN+rVV10, optB88-vdW and RPBE are single points on those structures. optB88-vdW is close kin to rev-vdW-DF2, so their agreement shows little. RPBE has no dispersion, so it binds large fragments too weakly, to the slab and to each other. A star marks what is adsorbed. Energies are electronic, with no zero-point energy unless they say so. PET-MAD ran with D3 dispersion. The slab is Ir48Si48, with its lowest 48 atoms held, in a cell of 1.57 nm² by 25 Å, with a dipole correction. Its k-mesh is 2×2 shifted for structures and 2×2 shifted for energies, which are extrapolated from a Gaussian smearing of 0.2 eV. Each energy had a search for lower electronic states. rev-vdW-DF2's also tested for a magnet, and the other methods have spin only where it found one. In a bond or a structure the slab's atoms are marked (s) and the layer's (l), and z is from the slab's highest atom under the layer alone. Atoms count as bonded within 1.22 times the sum of their covalent radii plus 0.1 Å, and hollows of different stacking aren't told apart. Wavenumbers are with the slab held still, so by the reduced mass the stretch of a bond to one of its atoms is too low, by up to about half where that atom is much the lighter. The layer is held still too, so the stretch of a heavy atom's bond to one of its light atoms can be several times too low. The layer serves as the surface. Its atoms stay near their places in the lowest arrangement found in which all touch the slab, and none of the slab's moves by over about 1.8 Å. Each energy is taken against that layer alone. Whatever the equation names is added to the whole layer. Whether such a layer would form, or last at a process's temperature, isn't tested here.", "the_layer_alone_in_rev-vdW-DF2": {"copies_by_their_bonds": {"Si to 2 Ir and 1 Si": 7, "Si to 1 Si": 7, "Si to 1 Ir and 1 Si": 6, "Si to 1 Ir and 2 Si": 3, "Si to 2 Ir": 1}, "contacts_of_bonding_length_between_copies": {"Si–Si": 36}}, "known_errors": ["Against 9 binding energies of H, O and small molecules on Ru, Rh and Ir, derived from measurements, the mean absolute error was 0.33 eV (29% of the mean size) in rev-vdW-DF2, 0.49 (43%) in r²SCAN+rVV10, 0.33 (29%) in optB88-vdW and 0.29 (25%) in RPBE. In rev-vdW-DF2, all of them were too strong. RPBE's error is mostly that of NH₃ and two alkanes, which it binds too weakly or not at all. In rev-vdW-DF2, 7 differences between them of over 0.2 eV (0.61 on average) were 25% off, and 100% had the right sign. So rev-vdW-DF2 missed our pass mark (0.2 eV and 25%, with differences under 50% off and 85% right in sign). Trends between faces are barely tested. No measured case had a halogen, a precursor or a large ligand, or was on Mo or a compound.", "That check is of clean faces. Among spectators only two values were checked, water's binding among O on Ru and CO's barrier to burning among O on Rh (with 0.44 of a layer, against the measured 0.5), and the mean absolute error was 0.18 eV (20% of the mean size) in rev-vdW-DF2, 0.33 (37%) in r²SCAN+rVV10, 0.18 (21%) in optB88-vdW and 0.27 (30%) in RPBE. These are too few for a pass.", "A lower arrangement may exist. A fragment that is no step's reactant has seldom had such a start.", "Of 161 random states and tops on covered faces, a search twice as long from another seed found one lower by over 0.1 eV for 29 (18%), by 1.12 eV at most, and only a higher one for 25. It found one for 1 of the 2 that had none.", "In 14 random cases with no spin in the narrower cells, VASP's r²SCAN+rVV10 gave the saddles' heights over their two ends within 0.008 eV of this program's on average (1.0% of their mean size), and 0.04 eV at worst."], "search": "The learned potential PET-MAD relaxed 40 starts, and then 16 changes to the lowest. Another learned potential relaxed the lowest again, with more starts. DFT relaxed 5 of the proposed structures.", "reaction": "CO(g) → CO*", "its_energy_eV": {"covered": {"rev-vdW-DF2": -1.1, "r²SCAN+rVV10": -1.32, "optB88-vdW": -1.13, "RPBE": -0.2, "range": "1.12 eV, 119% of their mean size (0.22 eV without RPBE)", "signs": "agree"}, "clean": {"rev-vdW-DF2": -1.51, "r²SCAN+rVV10": -1.62, "optB88-vdW": -1.44, "RPBE": -1.07}}, "rise_from_the_clean_face_eV": {"rev-vdW-DF2": 0.41, "r²SCAN+rVV10": 0.3, "optB88-vdW": 0.31, "RPBE": 0.88, "range": "0.58 eV, 122% of their mean size (0.11 eV without RPBE)", "signs": "agree"}, "in_rev-vdW-DF2": {"bonded": "C to 3 Si; O to 1 Si", "bonded_on_the_clean_face": "C to 2 Ir", "bonds_to_the_slab_Å": {"C1–Si(l)": [1.91, 1.93], "C1–Si(s)": [1.97], "O2–Si(l)": [1.68]}, "own_bonds_Å": {"C1–O2": 1.43}, "bader_charge_e": -2.66, "bader_charges_e": {"C1": -1.34, "O2": -1.32}, "work_function_eV": {"the_layer_alone": 4.74, "with_it": 4.74}, "structure_Å": "C1 0.00 0.00 1.65; O2 0.13 1.33 2.16; Si(s) 0.71 -0.33 -0.16; Si(l) 1.44 -0.96 2.52; Si(l) -1.78 -0.45 1.13; Si(l) 0.15 2.53 0.99"}, "doubts": ["Some of these results are doubtful; see the notes after them."], "notes_on_the_results": {"doubts": ["CO* moves an atom of the slab or the layer by 1.01 Å, so it doesn't simply lie on the face as that was cut.", "The layer itself may not last. In rev-vdW-DF2 a structure of it in which a copy rose out of contact with the slab lay 0.23 eV lower, and was set aside."]}, "run_times": ["a search for a fragment's layers with the learned potential PET-MAD (132 atoms): 5,184 s on 16 vCPUs (AMD EPYC).", "anneals by molecular dynamics, and relaxations with a learned potential, and not DFT (120 atoms): 86 s on one shared H100.", "relaxations with a learned potential, and not DFT, 2 runs (120 to 122 atoms): 2 to 11 s each on one shared H100.", "rev-vdW-DF2 relaxation of a slab in our DFT code, 10 runs (120 to 122 atoms): 141 to 475 s each on 16 vCPUs (AMD EPYC, Intel Xeon).", "rev-vdW-DF2 single point on a slab in our DFT code, with a search for lower electronic states, 4 runs (120 to 122 atoms): 84 to 1,024 s each on 16 vCPUs (AMD EPYC, Intel Xeon).", "a search for a fragment's poses with the learned potential PET-MAD (122 atoms): 245 s on 16 vCPUs (AMD EPYC).", "r²SCAN+rVV10 single point on a slab in our DFT code, with a search for lower electronic states, 2 runs (120 to 122 atoms): 145 to 218 s each on 16 vCPUs (AMD EPYC, Intel Xeon).", "optB88-vdW single point on a slab in our DFT code, with a search for lower electronic states, 2 runs (120 to 122 atoms): 53 to 57 s each on 16 vCPUs (Intel Xeon).", "RPBE single point on a slab in our DFT code, with a search for lower electronic states, 2 runs (120 to 122 atoms): 92 to 112 s each on 16 vCPUs (Intel Xeon).", "rev-vdW-DF2 force constants of an adsorbate by finite differences in our DFT code (122 atoms): 267 s on 16 vCPUs (AMD EPYC)."]}